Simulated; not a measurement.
{"series": "Capture at the (+1/0) level of Se_Si in silicon, alone and with a neighbouring defect", "what_changes": "the neighbour", "about": "These values are gathered from the members' own records, and the series may have further members that aren't given here. A pair of members is compared in the methods that have both. The methods disagree on it if two put it in opposite orders, each by more than any stated margin, and it's otherwise too close to tell if one is within that margin. Signs are counted likewise. A percentage is null where the mean size is within the margin. Agreement between methods doesn't show that they're right.", "quantities": [{"quantity": "the level above the valence band, in eV", "methods_and_checks": ["DFT, in supercells of 120 to 224 sites, with the screened hybrid HSE06, r²SCAN with 1/ε∞ of exact exchange (DD-r²SCAN), the middle-range hybrid HISS and plain r²SCAN. Each has its own band edges and its own curves, along the line between the two charges' minima. A small v is a vacancy. HSE06's levels passed their lab check, missing 55 measured ones, mostly in Si, Ge and GaN, by 0.13 eV on average (10% of the gap), while HISS's and r²SCAN's failed it. HSE06's differences within a host missed by 0.14 eV, nearly their own mean size, its only three in oxides were about 0.4 eV too shallow, and no gate oxide or silicon nitride was checked."], "members": [{"member": "Se_Si", "HSE06": 0.9, "DD-r²SCAN": 0.86, "HISS": 1.19}, {"member": "Se_Si–v_Si", "note": "Its own record has further notes.", "DD-r²SCAN": 0.5, "HISS": 0.73, "r²SCAN": 0.32}, {"member": "Se_Si–H_i", "note": "Its own record has further notes.", "HSE06": 1.11, "HISS": 1.39, "r²SCAN": 0.76}, {"member": "B_Si–Se_Si", "DD-r²SCAN": 0.8}, {"member": "N_Si–Se_Si", "note": "Its own record has further notes.", "HSE06": 1.07, "DD-r²SCAN": 1.0, "HISS": 1.36, "r²SCAN": 0.71}, {"member": "Se_Si–O_i", "HSE06": 0.96, "DD-r²SCAN": 0.92, "HISS": 1.28, "r²SCAN": 0.63}, {"member": "Se_Si–F_i", "note": "Its own record has further notes. In Se_Si–F_i(+1), Se has left its site. In Se_Si–F_i(0), Se has left its site.", "HSE06": 1.08, "HISS": 1.37}, {"member": "Al_Si–Se_Si", "HSE06": 0.93, "DD-r²SCAN": 0.86, "HISS": 1.21, "r²SCAN": 0.59}, {"member": "S_Si–Se_Si", "note": "Its own record has further notes.", "HSE06": 1.02, "DD-r²SCAN": 0.97, "HISS": 1.31, "r²SCAN": 0.67}, {"member": "Se_Si–Cl_i", "note": "Its own record has further notes. In Se_Si–Cl_i(+1), Se has left its site. In Se_Si–Cl_i(0), Se has left its site.", "HSE06": 1.08, "DD-r²SCAN": 1.02, "HISS": 1.36, "r²SCAN": 0.73}, {"member": "Se_Si–Ni_i", "note": "Its own record has further notes.", "HSE06": 0.8, "DD-r²SCAN": 0.75, "HISS": 1.08}, {"member": "Se_Si–Zn_Si", "HSE06": 0.03, "DD-r²SCAN": 0.03}, {"member": "Ga_Si–Se_Si", "HSE06": 0.96, "DD-r²SCAN": 0.89, "HISS": 1.24}, {"member": "Ge_Si–Se_Si", "HSE06": 0.92, "DD-r²SCAN": 0.88, "HISS": 1.2, "r²SCAN": 0.59}, {"member": "As_Si–Se_Si", "HSE06": 1.0, "DD-r²SCAN": 0.93, "HISS": 1.29, "r²SCAN": 0.65}, {"member": "Se_Si–Se_Si", "note": "Its own record has further notes.", "HSE06": 1.0, "DD-r²SCAN": 0.95, "HISS": 1.29, "r²SCAN": 0.65}, {"member": "In_Si–Se_Si", "HSE06": 0.95, "DD-r²SCAN": 0.88, "HISS": 1.22, "r²SCAN": 0.61}, {"member": "Se_Si–Sn_Si", "HSE06": 0.95, "HISS": 1.23}, {"member": "Sb_Si–Se_Si", "note": "Its own record has further notes. In Sb_Si–Se_Si(+1), Se has left its site. In Sb_Si–Se_Si(0), Se has left its site.", "HSE06": 1.03, "DD-r²SCAN": 0.96, "HISS": 1.32, "r²SCAN": 0.68}, {"member": "Se_Si–Te_Si", "note": "Its own record has further notes.", "DD-r²SCAN": 1.0}, {"member": "Pt_Si–Se_Si", "note": "Its own record has further notes.", "HSE06": 0.71, "DD-r²SCAN": 0.67, "HISS": 0.86, "r²SCAN": 0.5}, {"member": "Au_Si–Se_Si", "note": "Its own record has further notes.", "HSE06": 0.51, "DD-r²SCAN": 0.51, "HISS": 0.68}, {"member": "Bi_Si–Se_Si", "note": "Its own record has further notes. In Bi_Si–Se_Si(+1), Se has left its site. In Bi_Si–Se_Si(0), Se has left its site.", "HSE06": 1.01, "DD-r²SCAN": 0.93, "HISS": 1.29, "r²SCAN": 0.66}]}, {"quantity": "the mean of the two charges' relaxation energies, in eV", "methods_and_checks": ["DFT, in supercells of 120 to 224 sites, with the screened hybrid HSE06, r²SCAN with 1/ε∞ of exact exchange (DD-r²SCAN), the middle-range hybrid HISS and plain r²SCAN. Each has its own band edges and its own curves, along the line between the two charges' minima. A small v is a vacancy. These missed their lab check: 20 in HSE06, mostly in GaN, were too large by 0.17 eV on average (53% of their mean), as an offset and not a factor, though changes within a host were good to 28%."], "members": [{"member": "Se_Si", "HSE06": 0.02, "DD-r²SCAN": 0.02, "HISS": 0.02, "r²SCAN": 0.02}, {"member": "Se_Si–v_Si", "note": "Its own record has further notes. r²SCAN's rests on an extended curve."}, {"member": "Se_Si–H_i", "note": "Its own record has further notes.", "HSE06": 0.03, "DD-r²SCAN": 0.03, "HISS": 0.03, "r²SCAN": 0.02}, {"member": "B_Si–Se_Si", "HSE06": 0.03, "DD-r²SCAN": 0.03, "r²SCAN": 0.03}, {"member": "N_Si–Se_Si", "note": "Its own record has further notes.", "HSE06": 0.02, "DD-r²SCAN": 0.02, "HISS": 0.02, "r²SCAN": 0.02}, {"member": "Se_Si–O_i", "HSE06": 0.02, "DD-r²SCAN": 0.02, "HISS": 0.05, "r²SCAN": 0.02}, {"member": "Se_Si–F_i", "note": "Its own record has further notes. In Se_Si–F_i(+1), Se has left its site. In Se_Si–F_i(0), Se has left its site.", "HSE06": 0.02, "HISS": 0.02}, {"member": "Al_Si–Se_Si", "HSE06": 0.05, "DD-r²SCAN": 0.05, "HISS": 0.05, "r²SCAN": 0.04}, {"member": "S_Si–Se_Si", "note": "Its own record has further notes.", "HSE06": 0.01, "DD-r²SCAN": 0.02, "HISS": 0.01, "r²SCAN": 0.01}, {"member": "Se_Si–Cl_i", "note": "Its own record has further notes. In Se_Si–Cl_i(+1), Se has left its site. In Se_Si–Cl_i(0), Se has left its site.", "HSE06": 0.02, "DD-r²SCAN": 0.02, "HISS": 0.02, "r²SCAN": 0.01}, {"member": "Se_Si–Ni_i", "note": "Its own record has further notes.", "HSE06": 0.05, "DD-r²SCAN": 0.05, "HISS": 0.06, "r²SCAN": 0.03}, {"member": "Se_Si–Zn_Si", "note": "HSE06's and DD-r²SCAN's rest on an extended curve.", "HISS": 0.17}, {"member": "Ga_Si–Se_Si", "HSE06": 0.04, "DD-r²SCAN": 0.04, "HISS": 0.04, "r²SCAN": 0.03}, {"member": "Ge_Si–Se_Si", "HSE06": 0.02, "DD-r²SCAN": 0.02, "HISS": 0.02, "r²SCAN": 0.02}, {"member": "As_Si–Se_Si", "HSE06": 0.03, "DD-r²SCAN": 0.04, "HISS": 0.03, "r²SCAN": 0.03}, {"member": "Se_Si–Se_Si", "note": "Its own record has further notes.", "HSE06": 0.02, "DD-r²SCAN": 0.02, "HISS": 0.01, "r²SCAN": 0.01}, {"member": "In_Si–Se_Si", "HSE06": 0.05, "DD-r²SCAN": 0.05, "HISS": 0.05, "r²SCAN": 0.04}, {"member": "Se_Si–Sn_Si", "HSE06": 0.02, "DD-r²SCAN": 0.02, "HISS": 0.02, "r²SCAN": 0.01}, {"member": "Sb_Si–Se_Si", "note": "Its own record has further notes. In Sb_Si–Se_Si(+1), Se has left its site. In Sb_Si–Se_Si(0), Se has left its site.", "HSE06": 0.04, "DD-r²SCAN": 0.05, "HISS": 0.04, "r²SCAN": 0.04}, {"member": "Se_Si–Te_Si", "note": "Its own record has further notes.", "HSE06": 0.01, "DD-r²SCAN": 0.01, "HISS": 0.01, "r²SCAN": 0.01}, {"member": "Pt_Si–Se_Si", "note": "Its own record has further notes.", "r²SCAN": 0.09}, {"member": "Au_Si–Se_Si", "note": "Its own record has further notes."}, {"member": "Bi_Si–Se_Si", "note": "Its own record has further notes. In Bi_Si–Se_Si(+1), Se has left its site. In Bi_Si–Se_Si(0), Se has left its site.", "HSE06": 0.04, "DD-r²SCAN": 0.05, "HISS": 0.04, "r²SCAN": 0.04}]}, {"quantity": "the classical barrier to capturing an electron, in eV, where the level is in the gap and the curves give one under 2.5", "methods_and_checks": ["DFT, in supercells of 120 to 224 sites, with the screened hybrid HSE06, r²SCAN with 1/ε∞ of exact exchange (DD-r²SCAN), the middle-range hybrid HISS and plain r²SCAN. Each has its own band edges and its own curves, along the line between the two charges' minima. A small v is a vacancy. These missed their lab check: half of 16 in HSE06 were 0.12 to 2.3 eV where the measured activation energy is under 0.09, so a high one doesn't show that the real capture is slow."], "members": [{"member": "Se_Si", "note": "HSE06's, DD-r²SCAN's, HISS's and r²SCAN's rest on an extended curve."}, {"member": "Se_Si–v_Si", "note": "Its own record has further notes. HSE06's is 0.1 to 0.3, by where the extension begins. DD-r²SCAN's, HISS's and r²SCAN's rest on an extended curve. In HSE06 the range of the electron's barrier includes an extension from a point at which two orbitals seem to mix, which tends to be too high."}, {"member": "Se_Si–H_i", "note": "Its own record has further notes. HSE06's, DD-r²SCAN's and HISS's rest on an extended curve.", "HSE06": 0.0, "DD-r²SCAN": 0.05, "HISS": 0.0, "r²SCAN": 0.0}, {"member": "B_Si–Se_Si", "note": "HSE06's, DD-r²SCAN's and r²SCAN's rest on an extended curve."}, {"member": "N_Si–Se_Si", "note": "Its own record has further notes.", "HSE06": 0.07, "HISS": 0.05, "r²SCAN": 0.05}, {"member": "Se_Si–O_i", "note": "HSE06's, DD-r²SCAN's and r²SCAN's rest on an extended curve."}, {"member": "Se_Si–F_i", "note": "Its own record has further notes. In Se_Si–F_i(+1), Se has left its site. In Se_Si–F_i(0), Se has left its site. HSE06's and HISS's rest on an extended curve.", "HSE06": 0.03, "HISS": 0.03}, {"member": "Al_Si–Se_Si", "note": "HSE06's is 0.2 to 0.3, by where the extension begins."}, {"member": "S_Si–Se_Si", "note": "Its own record has further notes. HSE06's, DD-r²SCAN's, HISS's and r²SCAN's rest on an extended curve."}, {"member": "Se_Si–Cl_i", "note": "Its own record has further notes. In Se_Si–Cl_i(+1), Se has left its site. In Se_Si–Cl_i(0), Se has left its site. HSE06's, DD-r²SCAN's and HISS's rest on an extended curve.", "HSE06": 0.04, "HISS": 0.04, "r²SCAN": 0.03}, {"member": "Se_Si–Ni_i", "note": "Its own record has further notes. HSE06's is over 2.5."}, {"member": "Se_Si–Zn_Si", "note": "HSE06's, DD-r²SCAN's and HISS's rest on an extended curve."}, {"member": "Ga_Si–Se_Si", "note": "HSE06's is 0.2 to 0.3, by where the extension begins. r²SCAN's rests on an extended curve."}, {"member": "Ge_Si–Se_Si", "note": "HSE06's, DD-r²SCAN's, HISS's and r²SCAN's rest on an extended curve."}, {"member": "As_Si–Se_Si", "note": "HSE06's, DD-r²SCAN's, HISS's and r²SCAN's rest on an extended curve.", "HSE06": 0.08, "HISS": 0.08, "r²SCAN": 0.09}, {"member": "Se_Si–Se_Si", "note": "Its own record has further notes. HSE06's, DD-r²SCAN's, HISS's and r²SCAN's rest on an extended curve."}, {"member": "In_Si–Se_Si", "note": "HSE06's, HISS's and r²SCAN's rest on an extended curve."}, {"member": "Se_Si–Sn_Si", "note": "HSE06's, DD-r²SCAN's, HISS's and r²SCAN's rest on an extended curve."}, {"member": "Sb_Si–Se_Si", "note": "Its own record has further notes. In Sb_Si–Se_Si(+1), Se has left its site. In Sb_Si–Se_Si(0), Se has left its site. HSE06's, DD-r²SCAN's, HISS's and r²SCAN's rest on an extended curve.", "HSE06": 0.03, "HISS": 0.03, "r²SCAN": 0.03}, {"member": "Se_Si–Te_Si", "note": "Its own record has further notes. HSE06's and HISS's rest on an extended curve."}, {"member": "Pt_Si–Se_Si", "note": "Its own record has further notes. HSE06's, DD-r²SCAN's, HISS's and r²SCAN's rest on an extended curve."}, {"member": "Au_Si–Se_Si", "note": "Its own record has further notes. HSE06's, DD-r²SCAN's, HISS's and r²SCAN's rest on an extended curve."}, {"member": "Bi_Si–Se_Si", "note": "Its own record has further notes. In Bi_Si–Se_Si(+1), Se has left its site. In Bi_Si–Se_Si(0), Se has left its site. HSE06's, DD-r²SCAN's, HISS's and r²SCAN's rest on an extended curve.", "HSE06": 0.05, "HISS": 0.05, "r²SCAN": 0.05}]}, {"quantity": "the classical barrier to capturing a hole, in eV, where the level is in the gap and the curves give one under 2.5"}]}